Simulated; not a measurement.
{"formula": "C5H8N4O4", "space_group": "Cc", "property": "electric field gradients and quadrupole couplings", "method": {"name": "r²SCAN+rVV10", "program": "dft", "known_error": "In our tests on 74 crystals, 83 quadrupole couplings of various elements lay typically 10% from the measured ones, and within 25% four times in five, though small ones can be far off."}, "notes": ["The gradients are for atoms at rest. Vzz is the tensor's principal value of largest size. A coupling is the size of eQVzz/h, for the isotope's tabulated quadrupole moment Q (Stone, IAEA, INDC(NDS)-0833, 2021). A site's number counts its element's sites in the structure's order.", "Our tests had no ²H, and no ¹⁴N in a molecule. Where water or a CH₃, NH₃ or NH₄ group turns, a measured coupling is an average, and can be far smaller.", "The remaining notes are on the crystal's structure and ground state.", "In a crystal of molecules, the gap in r²SCAN+rVV10 was typically 35 to 45% narrower than by G₀W₀ in our tests."], "values": {"sites": {"C1": {"Vzz_1e21_V_per_m2": 2.91, "asymmetry": 0.05}, "C2": {"Vzz_1e21_V_per_m2": 2.77, "asymmetry": 0.48}, "C3": {"Vzz_1e21_V_per_m2": 3.87, "asymmetry": 0.54}, "C4": {"Vzz_1e21_V_per_m2": 3.83, "asymmetry": 0.54}, "C5": {"Vzz_1e21_V_per_m2": 0.93, "asymmetry": 0.8}, "H1": {"Vzz_1e21_V_per_m2": 2.17, "asymmetry": 0.24, "isotope": "2H", "quadrupole_coupling_size_MHz": 0.15, "highest_NQR_line_MHz": 0.122}, "H2": {"Vzz_1e21_V_per_m2": 2.47, "asymmetry": 0.18, "isotope": "2H", "quadrupole_coupling_size_MHz": 0.17, "highest_NQR_line_MHz": 0.136}, "H3": {"Vzz_1e21_V_per_m2": 2.5, "asymmetry": 0.02, "isotope": "2H", "quadrupole_coupling_size_MHz": 0.173, "highest_NQR_line_MHz": 0.131}, "H4": {"Vzz_1e21_V_per_m2": 2.7, "asymmetry": 0.06, "isotope": "2H", "quadrupole_coupling_size_MHz": 0.187, "highest_NQR_line_MHz": 0.143}, "H5": {"Vzz_1e21_V_per_m2": 3.28, "asymmetry": 0.17, "isotope": "2H", "quadrupole_coupling_size_MHz": 0.227, "highest_NQR_line_MHz": 0.18}, "H6": {"Vzz_1e21_V_per_m2": 3.17, "asymmetry": 0.21, "isotope": "2H", "quadrupole_coupling_size_MHz": 0.219, "highest_NQR_line_MHz": 0.176}, "H7": {"Vzz_1e21_V_per_m2": 3.3, "asymmetry": 0.2, "isotope": "2H", "quadrupole_coupling_size_MHz": 0.228, "highest_NQR_line_MHz": 0.182}, "H8": {"Vzz_1e21_V_per_m2": 3.49, "asymmetry": 0.18, "isotope": "2H", "quadrupole_coupling_size_MHz": 0.241, "highest_NQR_line_MHz": 0.191}, "O1": {"Vzz_1e21_V_per_m2": -14.2, "asymmetry": 0.41, "isotope": "17O", "quadrupole_coupling_size_MHz": 8.81, "highest_NQR_line_MHz": 2.56}, "O2": {"Vzz_1e21_V_per_m2": 12.6, "asymmetry": 0.75, "isotope": "17O", "quadrupole_coupling_size_MHz": 7.78, "highest_NQR_line_MHz": 2.15}, "O3": {"Vzz_1e21_V_per_m2": -15.1, "asymmetry": 0.15, "isotope": "17O", "quadrupole_coupling_size_MHz": 9.33, "highest_NQR_line_MHz": 2.79}, "O4": {"Vzz_1e21_V_per_m2": -14.9, "asymmetry": 0.16, "isotope": "17O", "quadrupole_coupling_size_MHz": 9.21, "highest_NQR_line_MHz": 2.75}, "N1": {"Vzz_1e21_V_per_m2": -5.79, "asymmetry": 0.6, "Vzz_axis": "at 87° to the line to its nearest atom, an H", "isotope": "14N", "quadrupole_coupling_size_MHz": 2.86, "highest_NQR_line_MHz": 2.58}, "N2": {"Vzz_1e21_V_per_m2": -5.87, "asymmetry": 0.57, "Vzz_axis": "at 86° to the line to its nearest atom, an H", "isotope": "14N", "quadrupole_coupling_size_MHz": 2.9, "highest_NQR_line_MHz": 2.59}, "N3": {"Vzz_1e21_V_per_m2": -7.72, "asymmetry": 0.33, "Vzz_axis": "at 84° to the line to its nearest atom, an H", "isotope": "14N", "quadrupole_coupling_size_MHz": 3.81, "highest_NQR_line_MHz": 3.17}, "N4": {"Vzz_1e21_V_per_m2": -7.89, "asymmetry": 0.3, "Vzz_axis": "at 87° to the line to its nearest atom, an H", "isotope": "14N", "quadrupole_coupling_size_MHz": 3.9, "highest_NQR_line_MHz": 3.22}}}, "structure": {"cell": {"a": 15.895, "b": 4.926, "c": 10.154, "beta": 109.42}, "sites": [["C", "4a", 0, 0.0168, 0], ["C", "4a", 0.1178, 0.3741, 0.8706], ["C", "4a", 0.2425, 0.4552, 0.0829], ["C", "4a", 0.2447, 0.0695, 0.9168], ["C", "4a", 0.2864, 0.2024, 0.0562], ["H", "4a", 0.126, 0.3197, 0.5138], ["H", "4a", 0.1319, 0.0791, 0.7387], ["H", "4a", 0.2841, 0.0544, 0.1362], ["H", "4a", 0.357, 0.2422, 0.0739], ["H", "4a", 0.3882, 0.4275, 0.8295], ["H", "4a", 0.3988, 0.2126, 0.4855], ["H", "4a", 0.4799, 0.2182, 0.8559], ["H", "4a", 0.4997, 0.1529, 0.6194], ["O", "4a", 0.0441, 0.4436, 0.7919], ["O", "4a", 0.0812, 0.0415, 0.5615], ["O", "4a", 0.2774, 0.3941, 0.6816], ["O", "4a", 0.2808, 0.116, 0.3757], ["N", "4a", 0.1591, 0.4894, 0.4925], ["N", "4a", 0.162, 0.1591, 0.838], ["N", "4a", 0.4494, 0.3667, 0.8925], ["N", "4a", 0.4615, 0.2737, 0.5422]], "relaxed_in": "r²SCAN+rVV10", "starting_structure": "a measured one from the Crystallography Open Database"}, "ground_state": {"method": "r²SCAN+rVV10", "program": "dft", "energy_above_hull_meV_per_atom": 61, "magnetic_order": "none"}, "notes_on_the_results": {"notes": ["By Löwdin's projections, N2's p orbital along the axis of Vzz holds 1.55 electrons, and the two across it 1.25 each on average; N3's p orbital along the axis of Vzz holds 1.69 electrons, and the two across it 1.29 each on average; N4's p orbital along the axis of Vzz holds 1.69 electrons, and the two across it 1.29 each on average. These counts move charge from anions to cations, so they compare only between sites with like neighbours, and to about 0.03 electron. In our tests such counts followed large changes of a gradient, but not always those of about 10%.", "The remaining notes are on the crystal's structure and ground state.", "Its volume ends 7% smaller than in the measured structure from which it began. The calculation leaves out thermal and zero-point expansion."]}, "run_times": {"this_property": ["r²SCAN+rVV10 single point with electric field gradients (42 atoms, 108 k-points): 21 s on 16 vCPUs (AMD EPYC).", "r²SCAN+rVV10 single point (42 atoms, 108 k-points): 29 s on 16 vCPUs (AMD EPYC).", "Together these used 13 vCPU-minutes."]}}